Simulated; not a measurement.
{"formula": "LiInSe2", "space_group": "Pna2_1", "property": "point defect", "of": {"defect": "In on Li's site"}, "method": {"name": "r²SCAN+rVV10 supercell at one k-point, searched from several starting structures in PBEsol, corrected for its size, and set against HSE06's band edges", "program": "VASP 6.6.1, with our DFT code for the band edges and the permittivity, and pydefect 0.10.1 for the correction"}, "notes": ["Charges from +2 to 0 were calculated, in a supercell of 48 atoms whose images lie 9.9 Å apart. There, at one mean-value k-point, away from Γ, VASP relaxed twelve defect structures with PBEsol, and then, with r²SCAN+rVV10, the best at each charge that the defect held. A relaxation stops, often at its first step in the second functional, once it is predicted to gain under 4 meV more in the first or 8 meV in the second, and that gain is counted. One that runs out of steps may have up to 50 meV left. The size correction (after Kumagai and Oba) uses a static permittivity of 7.5 to 8.4 by axis.", "The remaining notes are on the crystal's structure and ground state.", "The gap in r²SCAN+rVV10 is typically 20 to 30% too narrow, by our tests."], "caution": "Some of these results are doubtful; see the notes after them.", "structure": {"cell": {"a": 7.22, "b": 8.419, "c": 6.824}, "sites": [["Li", "4a", 0.0872, 0.1233, 0], ["In", "4a", 0.0802, 0.6257, 0.0019], ["Se", "4a", 0.0811, 0.6307, 0.3823], ["Se", "4a", 0.0824, 0.121, 0.3722]], "relaxed_in": "r²SCAN+rVV10", "starting_structure": "a calculated one from the Materials Project"}, "values": {"host_band_gap_eV": 2.66, "stable_charges": null, "transition_levels": [{"charges": "+2/+1", "above_valence_band_eV": null, "below_conduction_band_eV": null}, {"charges": "+1/0", "above_valence_band_eV": null, "below_conduction_band_eV": null}], "formation_energy_with_fermi_level_at_valence_band_top_eV": {"+2": -2.39, "+1": null, "0": 1.46}, "formation_energy_with_fermi_level_in_mid_gap_eV": null, "growth_for_these_energies": {"favours_the_defect": "most", "chemical_potentials_from_elements_at_0_K_eV": {"In": 0.0, "Li": -1.49}, "in_equilibrium_with": ["solid InSe from the Materials Project"]}, "opposite_growth": {"chemical_potentials_from_elements_at_0_K_eV": {"In": -1.97, "Li": -2.13}, "in_equilibrium_with": ["elemental Se", "solid Li₂Se from the Materials Project"], "adds_to_formation_energy_eV": 1.33}, "unpaired_electrons": {"+2": 0, "+1": 1, "0": 0}}, "ground_state": {"method": "r²SCAN+rVV10", "program": "our DFT code", "energy_above_hull_meV_per_atom": 0, "magnetic_order": "none"}, "notes_on_the_results": {"notes": ["Aligned by the mean electrostatic potential, HSE06's valence-band top lies 0.29 eV below r²SCAN+rVV10's, and its conduction-band bottom 0.19 eV above r²SCAN+rVV10's, whose gap is 2.17 eV with the supercell's settings. Unless it is said below, a deep level stays put while those edges move, so its depth changes by that edge's shift.", "The charges' crossing (+2/0) lies 1.93 eV above the valence-band top.", "At a charge of +2, it has 4 Se at 2.59 Å, where Li had 4 Se at 2.54 Å. At a charge of 0, it has 4 Se at 2.85 to 3.20 Å and 1 In at 3.35 Å, where Li had 4 Se at 2.54 Å, and lies 0.8 Å off the site, and one Se atom has moved 1.2 Å away from the defect's site. At a charge of +1 the defect has the localised electron. 36% of its orbital is on one In, with 47% in all on four Se nearby. The In's 4 bonds to Se, of 2.59 Å, lengthen by 0.17 Å.", "The following capture's numbers are only for information, and aren't settled, since the energy of one of its two charges isn't. At a charge of +1 the defect can capture a hole from the valence-band top, which frees 1.69 eV. The atoms then move, by 4.0 amu^½ Å in mass-weighted distance, and give 0.56 eV to phonons, so the emission peaks at 1.13 eV. Of that relaxation, 0.12 eV is the correction for the cell's size, mostly for the ions' polarisation beyond it. The motion and its forces are only those within the cell. By the forces that set off that motion, the phonons' mean energy is 21 meV, and so the Huang–Rhys factor is 27. That makes the band 0.25 eV wide at half its height in the cold, and 0.41 eV at 300 K. The two states' parabolas cross 0.56 eV up, which is the classical barrier to capture without light. Any error in HSE06's gap passes into these energies.", "No run was made at a negative charge, since the search stops where PBEsol shows no level of the defect's own for more electrons, so such a state isn't ruled out.", "At a charge of +1 the electron is loosely trapped. In our tests such ones came out up to 1.1 eV deeper than in HSE06, so that charge's energy and levels aren't settled. That charge may be the lowest in mid-gap, so the energy there isn't settled.", "These numbers aren't settled, and are only for information. The charges that came out stable are +2, +1 and 0. With the Fermi level at the valence-band top, the formation energy came out at −0.70 eV at a charge of +1. A localised carrier's energy is from an orbital of the distorted cell without it, and moves with its band edge from r²SCAN to HSE06. Counted from the valence-band top, the runs put the level (+2/+1) at 1.69 eV and the level (+1/0) at 2.17 eV. In mid-gap the formation energy came out at 0.26 eV.", "With the Fermi level less than 1.20 eV above the valence-band top its energy is below zero, so it would form until it had pushed the Fermi level back.", "Only the nearest neighbours are listed, so longer bonds may be left out. HSE06 often makes so wide a gap too narrow, by a few tenths of an eV or, in the widest, by over 2 eV, so levels may lie further from one edge or both than is given, and one just inside the true gap may be missed. The edges' error also passes into the formation energies of charged states, and of those with a shallow or localised carrier.", "Another form of this crystal is 1 meV per atom lower, so this one may be unstable to a distortion that this supercell can't hold."], "on_the_method": {"known_error": "This sort of defect wasn't checked systematically, but donors' levels deeper than 0.1 eV were 0.4 eV from measured ones on average, and anion vacancies' 0.6 eV; formation energies were 0.5 eV off for Schottky and Frenkel pairs, nearly all in halides, and a like calculation of neutral oxygen vacancies was 0.8 eV off."}}, "run_times": {"this_property": ["Our DFT code, r²SCAN single point, 2 runs (16 atoms): 13 s (24 k-points) and 29 s (96 k-points) on 4 vCPUs (Intel Xeon 6975P-C).", "Our DFT code, r²SCAN single point with band energies, 3 runs (16 atoms): from 15 s (24 k-points, bands at 4 k-points) to 53 s (54 k-points, bands at 4 k-points) on 4 vCPUs (Intel Xeon), summing to 2.0 min.", "Our DFT code, HSE06 single point (16 atoms, 36 k-points): 1.8 min on 16 vCPUs (AMD EPYC).", "Our DFT code, r²SCAN DFPT Γ-point phonons, permittivity and Born charges with their ground state (16 atoms, 36 k-points, further k-points of its own for the field's response): 73 s on 16 vCPUs (AMD EPYC).", "pydefect, finite-size charge corrections, 15 runs: 2 to 3 s each on 4 vCPUs (Intel Xeon), summing to 33 s.", "Its runs, timed or not, include those on the perfect crystal, and any on an element, but not those behind its hull of competing phases."]}}